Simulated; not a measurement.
{"formula": "BaIn2", "space_group": "Imma", "property": "electron–phonon coupling and superconductivity", "method": {"name": "Harmonic phonons and their coupling to the electrons by linear response in r²SCAN, without spin–orbit coupling, and then the isotropic Eliashberg equations, with an assumed μ* of 0.13, the conventional value (arXiv:cond-mat/9604124), which we take at the phonons' root mean square energy", "program": "dft", "known_error": "In our tests on 39 superconductors it gave 0.3 to 5.5 times the measured transition temperature, and typically 1.3 times, on 20 its λ was typically 1.5 times the value inferred from experiment, and a few metals that hardly superconduct, or don't, got transitions of up to 12 K."}, "notes": ["The mesh of phonons stands for a supercell 14 Å wide. The electrons' smearing of 0.4 eV, with which the phonons were calculated, can hide a weak charge-density wave. For the sums over the Fermi surface, the phonons and their coupling were interpolated onto a much denser mesh.", "With an eighth of the points on the mesh for the Fermi surface, λ comes out within 1%. The full mesh's density of states is within 3% of the converged one. The phonons' own mesh wasn't refined. At q = (0, 0.5, 0.5) and q = (0.5, 0.5, 0) in the reciprocal axes of the cell that is given, where a distortion would double the primitive cell, the phonons are merely interpolated, so an instability there could be missed.", "A transition temperature of zero means that none was found down to 0.1 K."], "caution": "The crystal's structure or ground state is in some doubt; see the notes after the results.", "values": {"electron_phonon_coupling_lambda": 0.18, "lambda_by_the_element_that_moves": {"Ba": 0.06, "In": 0.12}, "three_lowest_branches_share_of_lambda_percent": 19, "most_strongly_coupled_share_of_the_zone_that_gives_half_of_lambda_percent": 21, "superconducting_temperature_K": 0.0, "superconducting_temperature_at_other_mu_star_K": {"0.10": 0, "0.16": 0}, "superconducting_temperature_anisotropic_K": 0.0, "sommerfeld_coefficient_with_phonon_enhancement_mJ_per_K2_per_mol_of_formula_units": 1.7, "states_of_both_spins_at_fermi_level_per_eV_per_atom": 0.2, "plasma_energy_eV": 2.2, "root_mean_square_fermi_speed_1e6_m_per_s": 0.55, "coupling_weighted_logarithmic_mean_phonon_energy_meV": 9.5, "coupling_weighted_root_mean_square_phonon_energy_meV": 11, "lambda_times_mean_square_phonon_energy_meV2": 22, "phonon_energy_below_which_half_of_lambda_lies_meV": 9.6, "highest_phonon_energy_meV": 17}, "structure": {"cell": {"a": 5.28, "b": 8.61, "c": 8.606}, "sites": [["Ba", "4e", 0, 0.25, 0.0479], ["In", "8h", 0, 0.0686, 0.6609]], "relaxed_in": "r²SCAN", "starting_structure": "a calculated one from the Materials Project"}, "ground_state": {"method": "r²SCAN", "program": "dft", "energy_above_hull_meV_per_atom": 0, "magnetic_order": "none"}, "notes_on_the_results": {"notes": ["The remaining notes are on the crystal's structure and ground state.", "Learned potentials relaxed some other structures of this formula and put them higher, and DFT didn't calculate them, so one may still be lower."]}, "run_times": {"this_property": ["r²SCAN single point, 2 runs (6 atoms): 3 s (45 k-points) and 19 s (500 k-points) on 4 vCPUs (Intel Xeon).", "r²SCAN relaxation (6 atoms, 180 k-points, 2 steps): 23 s on 4 vCPUs (AMD EPYC 7R43).", "r²SCAN DFPT electron–phonon coupling with its ground state, Boltzmann resistivity and Eliashberg equations (6 atoms, 128 k-points, 16-point q-mesh, 3,456-point fine k- and q-mesh): 39 min on 60 vCPUs (AMD EPYC).", "Together these used 39 vCPU-hours."]}}